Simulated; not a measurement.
{"formula": "YCo3P2", "space_group": "C2/m", "property": "plasma frequency and Fermi velocity", "method": {"name": "r²SCAN", "program": "The DFT code and BoltzTraP2 26.3.1", "known_error": "In our tests on 28 metals, its plasma frequencies missed the measured ones by 13% in the median and were mostly too high, most of all in the magnets Fe and FeSn, at 1.7 and 2.6 times the measured."}, "notes": ["BoltzTraP2 interpolated the bands from 706 irreducible k-points. The sums over the Fermi surface are at 300 K, without spin–orbit coupling. The plasma frequency is Drude's, unscreened. All electrons are taken to have one mean free path λ, which isn't calculated. Correlations that make electrons heavier are left out.", "These are the figures of the magnetic order that is given, and can change much with that order.", "The remaining notes are on the crystal's structure and ground state.", "r²SCAN puts the magnetic metals Cr, Fe and Co too low in energy beside many of their compounds, so one that has been made can seem unstable, most of all where that element is among its competing phases."], "caution": "The crystal's structure or ground state is in some doubt; see the notes after the results.", "values": {"plasma_frequency_eV": 1.99, "rms_fermi_velocity_1e5_m_per_s": 2.38, "resistivity_times_mean_free_path_1e-16_ohm_m2": 31.2, "lowest_plasma_frequency_eV": 1.06, "highest_plasma_frequency_eV": 2.37, "resistivity_times_mean_free_path_along_best_axis_1e-16_ohm_m2": 22.2, "resistivity_times_mean_free_path_along_worst_axis_1e-16_ohm_m2": 89.9, "spin_polarisation_of_current_percent": 12}, "structure": {"cell": {"a": 14.753, "b": 3.633, "c": 9.035, "beta": 106.8}, "sites": [["Y", "2a", 0, 0, 0], ["Y", "4i", 0.1551, 0, 0.6977], ["Co", "2d", 0, 0.5, 0.5], ["Co", "4i", 0.0476, 0, 0.3366], ["Co", "4i", 0.2179, 0, 0.3949], ["Co", "4i", 0.3222, 0, 0.034], ["Co", "4i", 0.373, 0, 0.7883], ["P", "4i", 0.1988, 0, 0.1324], ["P", "4i", 0.3596, 0, 0.5462], ["P", "4i", 0.4679, 0, 0.2245]], "relaxed_in": "r²SCAN", "starting_structure": "a calculated one from the Alexandria database"}, "ground_state": {"method": "r²SCAN", "program": "dft", "energy_above_hull_meV_per_atom": 44, "magnetic_order": "ferrimagnetic", "kind_of_order_is_decided_in_this_method": false}, "notes_on_the_results": {"notes": ["The plasma frequency is 2.37 eV along b, 2.26 at 4° from a and 1.06 at 4° from the normal to the ab plane, with a root mean square of 1.99.", "The resistivity times λ is 22.2 × 10⁻¹⁶ Ω m² along b, 25.0 at 5° from a and 89.9 at 5° from the normal to the ab plane, with a harmonic mean of 31.2.", "The mean plasma frequency is 1.32 eV for the spin of the positive moments and 1.49 eV for the spin of the negative moments, which add in squares. In these sums the two spins have 0.22 and 0.13 states per eV and atom, with root-mean-square velocities of 1.99 and 2.92 × 10⁵ m/s. With one relaxation time, the current's spin polarisation is 12%, in favour of the spin of the negative moments.", "The remaining notes are on the crystal's structure and ground state.", "Another structure of this formula, one from the Materials Project in space group Pmmn, lies 36 meV per atom below the crystal.", "DFT often gives a metal weak moments that the real one lacks, so this one's may not be real."]}, "run_times": {"this_property": ["r²SCAN single point with band energies, 6 runs (18 atoms, 480 k-points, spin-polarised): from 57 s (bands at 104 k-points) to 2.5 min (bands at 320 k-points) on 16 vCPUs (Intel Xeon), summing to 11 min.", "BoltzTraP2, band interpolation and Boltzmann transport, 3 runs (18 atoms): from 6 s (16 bands, 104 irreducible k-points) to 7 s (17 bands, 706 irreducible k-points) on 4 vCPUs (AMD EPYC), summing to 20 s.", "Together these used 3.0 vCPU-hours."]}}